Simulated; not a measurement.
{"formula": "AlTi4N3", "space_group": "P6_3/mmc", "property": "relaxed structure and ground state", "method": {"name": "BLYP", "program": "dft", "in_general": "The crystal is relaxed with density functional theory in a plane-wave PAW code, using BLYP, a GGA functional, with spin. DFT starts from a learned potential's guess (PET-MAD or PET-OMat) where that lies near the starting structure, and from the starting structure too where the guess goes far. A few collinear magnetic orders are tried wherever a moment survives, and the relaxation keeps the starting symmetry unless such an order lowers it. All this is at 0 K, for perfectly ordered crystals, without zero-point energy, spin–orbit coupling, a Hubbard U or long-range dispersion forces."}, "values": {"volume_Å3_per_atom": 11.74, "density_g_per_cm3": 4.6, "formation_energy_eV_per_atom": -1.406, "band_gap_eV": 0.0, "magnetic_order": "none"}, "structure": {"cell": {"a": 3.03, "c": 23.637}, "sites": [["Al", "2c", "1/3", "2/3", 0.25], ["Ti", "4e", 0, 0, 0.1546], ["Ti", "4f", "1/3", "2/3", 0.054], ["N", "2a", 0, 0, 0], ["N", "4f", "1/3", "2/3", 0.6059]], "relaxed_in": "BLYP", "starting_structure": "a measured one from the Crystallography Open Database", "before_relaxation": {"space_group": "P6_3/mmc", "cell": {"a": 2.991, "c": 23.396}, "sites": [["Al", "2c", "1/3", "2/3", 0.25], ["Ti", "4e", 0, 0, 0.1547], ["Ti", "4f", "1/3", "2/3", 0.0542], ["N", "2a", 0, 0, 0], ["N", "4f", "1/3", "2/3", 0.605]]}}, "measured": ["Measured at an unlisted temperature: a = 2.991 Å and c = 23.396 Å (Rawn et al., Materials Research Bulletin 35, 1785, 2000; COD 1526338). The relaxed volume is 3.7% larger. In the measured cell, the relaxed fractional coordinates put every atom within 0.03 Å of its measured place."], "notes_on_the_results": {"notes": ["Relaxed AlTi₄N₃: space group P6_3/mmc, 16 atoms in the primitive cell, 11.74 Å³ per atom, 4.60 g/cm³", "Neighbours: Al has 6 Ti at 2.85 Å and 6 Al at 3.03 Å [anticuboctahedron]. Ti1 has 3 N at 2.09 Å, 3 Al at 2.85 Å and 9 Ti (3 at 2.95 and 6 at 3.03 Å). Ti2 has 6 N (3 at 2.14 and 3 at 2.17 Å) and 12 Ti (3 at 2.95, 6 at 3.03 and 3 at 3.09 Å) [TiN₆ octahedron]. N1 has 6 Ti at 2.17 Å. N2 has 6 Ti (3 at 2.09 and 3 at 2.14 Å).", "Formation energy: −1.406 eV per atom, from fcc Al (space group Fm-3m), hcp Ti (space group P6_3/mmc) and N₂ molecules.", "Magnetism: no moments. No lower state came from starting with parallel spins.", "Band gap (BLYP): none, as the valence and conduction bands overlap, by at least 0.32 eV. The density of states at the Fermi level, averaged over about 0.1 eV, is 0.18 per eV per atom."]}, "run_times": {"this_calculation": ["BLYP single point, 5 runs (16 atoms): from 6 s (64 k-points, spin-polarised) to 23 s (288 k-points, spin-polarised, light settings) on 4 vCPUs, summing to 56 s.", "BLYP relaxation (16 atoms, 294 k-points, 6 steps): 44 s on 4 vCPUs (AMD EPYC).", "BLYP single point with band energies, 2 runs (16 atoms, 338 k-points): 6 s (bands at 122 k-points) and 14 s (bands at 363 k-points) on 16 vCPUs (AMD EPYC).", "BLYP single point with band energies, 2 runs (16 atoms, 338 k-points): 7 s (bands at 14 k-points) and 9 s (bands at 24 k-points) on 4 vCPUs (AMD EPYC).", "Together these used 13 vCPU-minutes."]}}